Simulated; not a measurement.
{"formula": "CsCl", "space_group": "Pm-3m", "property": "the electronic and static permittivities, Born charges and optical vibrations at Γ", "method": {"name": "the dielectric response, starting from the crystal as relaxed in RPBE", "program": "our DFT code", "run_in": "RPBE", "as_run": ["Our DFT code calculated the response to a field and the vibrations at Γ by perturbation theory in RPBE, for the relaxed crystal."], "by_quantity": ["birefringence: RPBE, of the electrons alone, at long wavelengths; in size", "refractive index: RPBE, of the electrons alone, at long wavelengths"], "in_general": "Perturbation theory gives the electronic permittivity and, except in most magnets, the Born charges. Where it can't take the ground state's functional, another stands in. Harmonic vibrations give the ions' part. Against measurements, r²SCAN's electronic permittivity was typically 5% off (HSE06's 2%), at worst 31% high or 66% low, and the top frequency 3%. Across 120 crystals, r²SCAN's static permittivity was typically 4% off below 20, and 21% above. Our DFT code gives the electrons' response and force constants. A repeat uses VASP. Our own scripts take slopes where runs give only forces or Berry phases, impose symmetry and sum rules, find the modes, and apply Gonze and Lee's formulas."}, "notes": ["Our DFT code calculated the response to a field and the vibrations at Γ by perturbation theory in RPBE, for the relaxed crystal."], "values": {"electronic_permittivity": 2.49, "static_permittivity": 17.7, "refractive_index": 1.578, "birefringence": 0, "lowest_optical_vibration_at_Γ_in_cm⁻¹": 48, "highest_vibration_at_Γ_without_the_longitudinal_shift_in_cm⁻¹": 48, "highest_vibration_at_Γ_with_the_longitudinal_shift_in_cm⁻¹": 129}, "structure": {"cell": {"a": 4.385}, "sites": [["Cs", "1a", 0, 0, 0], ["Cl", "1b", 0.5, 0.5, 0.5]], "relaxed_in": "RPBE", "starting_structure": "a measured one from the Crystallography Open Database"}, "notes_on_the_results": {"notes": ["Electronic permittivity ε∞, with the ions held: 2.49. Well below the gap and above the vibrations, the mean gives a refractive index of 1.578.", "Born charges in e, as means over directions: Cs +1.30, Cl −1.30.", "Static permittivity, with the ions free and the cell held: 17.7. The ions' part comes from the vibration at 48 cm⁻¹, whose kinetic energy is 79% Cl and 21% Cs.", "Optical vibrations at Γ, without the longitudinal shift, in cm⁻¹: 48* (×3). Those marked * are infrared-active. With the field that a long polar wave brings, the highest frequency in any direction is 129 cm⁻¹."]}, "run_times": {"this_calculation": ["Our DFT code, RPBE DFPT Γ-point phonons, permittivity and Born charges with their ground state (2 atoms, 108 k-points, 144-point k-mesh for the field's response in a reduced basis): 9 s on 4 vCPUs (Intel Xeon)."]}}